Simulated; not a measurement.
{"formula": "BaNbV2O8", "space_group": "P-3m1", "property": "orbital make-up of the electronic states", "method": {"name": "r²SCAN+U (U = 1 eV on V), with Löwdin's projections of the states", "program": "our DFT code", "known_error": "In our tests on eleven compounds of Cr to Ni, VASP's U, which acts on other orbitals than our DFT code's, gave the d states 1 to 9 points more of the valence edge, in one made the lowest empty state another band's, and moved the d states' centre up by up to 0.4 eV and the anion's p down by up to 0.6 in the five where those were compared, while another choice of orbitals often changes a share by 10 to 60% of itself."}, "notes": ["Our DFT code projects the states on free atoms' orbitals, made orthogonal by Löwdin's method, and our own script averages over energy, so counts and shares are approximate.", "A shell's centre is the mean energy of the middle 80% of its filled states, over all its element's atoms, and its marks are the means around their 10% and 90% points. Its count includes its share of the bonds, so a formally empty shell has one too.", "What a shell has below the lowest energy that is counted, as in the 2s bands of N, O and F, is left out, so its count can be short.", "Energies are from the Fermi level, and states are counted down to −12 eV, or −17 for Ba 5p. A shell may have gaps between its marks, so its centre is a mean and needn't be a level. Weight in a distant band can pull a mark far out, and the centre too.", "The U lowers the filled states of the shell that it acts on and raises the empty ones, so these figures depend on its size.", "Densities of states are of both spins, and are converged to about 5%, except beside narrow peaks and in dips. Those at the Fermi level are averaged over about 0.1 eV, so beside a steep edge they take in its tail.", "The rest of the states lies in shells that aren't named, such as most elements' outer s, or in no orbital, as between the atoms. Most metals' empty p shells aren't projected on, so their neighbours' counts and shares take in part of that weight.", "The empty d shell of Ba is projected on for the shares, and not for the counts.", "The d shell of Ba is wide enough to take in part of the neighbours' states, so its weight at the Fermi level can be too high.", "These states are calculated without spin–orbit coupling, which would split Ba 5p.", "The remaining notes are on the crystal's structure and ground state.", "r²SCAN+U can choose the wrong magnetic order, or give one to a crystal that really has none."], "caution": "The crystal's structure or ground state is in some doubt; see the notes after the results.", "values": {"filled_shells": {"Ba 5p": {"electrons_per_atom": 5.9, "centre_eV": -13.55, "lower_mark_eV": -13.6, "upper_mark_eV": -13.1}, "Nb 4d": {"electrons_per_atom": 2.6, "centre_eV": -6.34, "lower_mark_eV": -7.8, "upper_mark_eV": -1.5}, "V 3d": {"electrons_per_atom": 3.0, "centre_eV": -5.81, "lower_mark_eV": -7.4, "upper_mark_eV": -2.8}, "O 2p": {"electrons_per_atom": 4.8, "centre_eV": -5.18, "lower_mark_eV": -7.2, "upper_mark_eV": -3.6}}, "states_at_the_fermi_level_per_eV_per_atom": 0.15, "mean_states_per_eV_per_atom_in_ranges_from_the_fermi_level": {"−1.5 to 0 eV": 0.056, "−0.3 to 0 eV": 0.2, "0 to 0.3 eV": 0.17, "0 to 1.5 eV": 0.44}, "shares_at_the_fermi_level_percent": {"V 3d": 49, "Nb 4d": 31, "O 2p": 17, "Ba 5d": 1, "the rest": 3}, "states_at_the_fermi_level_per_eV_per_atom_of_its_element": {"Ba 5d": 0.015, "Nb 4d": 0.56, "V 3d": 0.45, "O 2p": 0.039}}, "structure": {"cell": {"a": 5.579, "c": 7.213}, "sites": [["Ba", "1a", 0, 0, 0], ["Nb", "1b", 0, 0, 0.5], ["V", "2d", "1/3", "2/3", 0.2515], ["O", "2d", "1/3", "2/3", 0.0228], ["O", "6i", 0.1621, 0.8379, 0.3308]], "relaxed_in": "r²SCAN+U (U = 1 eV on V)", "starting_structure": "a calculated one from the Alexandria database"}, "ground_state": {"method": "r²SCAN+U", "program": "our DFT code", "energy_above_hull_meV_per_atom": 64, "magnetic_order": "ferromagnetic", "kind_of_order_is_decided_in_this_method": false}, "notes_on_the_results": {"notes": ["Within 1.5 eV of the Fermi level the density of states, per eV and atom and averaged over about 0.1 eV, is highest (0.87) at +0.85 eV. It stays above half of that from +0.43 to +1.18 eV. Unaveraged, it is under 0.002, as in a gap or a very light band, from about −3.12 to −0.62 eV.", "The remaining notes are on the crystal's structure and ground state.", "The magnetic order is undecided, since the lowest states are too close to rank with confidence.", "The Nb and V ions lie on a symmetry axis and, by a rough count from the net moment, may have their d level partly filled, and no run started from a Jahn–Teller distortion that alternates from ion to ion. So r²SCAN+U could have missed a gap that needs such a distortion, or an order of the orbitals or charges.", "The electrons with a U may settle in several states, and this is the lowest that a search found in this cell.", "The ground state's Fermi level lies about 0.6 eV above a gap of about 2.5 eV, with 1 electron between them for every 12 atoms.", "The crystal comes out as a metal with its U, which suits insulators: a U favours moments, and an order of charges or orbitals that would open a gap can be missed."]}, "run_times": {"this_property": ["Our DFT code, r²SCAN+U single point with density of states, 2 runs (12 atoms, 320 k-points, 1,764-point k-mesh for the density of states, spin-polarised): 39 to 43 s each on 16 vCPUs.", "Of these, the runs added for the analysis of the shells (methods run: r²SCAN+U) used 11 vCPU-minutes.", "Of these, the runs added for the analysis of the Fermi level (methods run: r²SCAN+U) used 10 vCPU-minutes.", "A calculation may also rest on runs that weren't added for it."]}}